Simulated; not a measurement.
{"material": "amorphous Mg₀.₆Sc₀.₄O₁.₂ on monolayer MoTe₂", "family": "amorphous insulators on monolayer channels", "design": {"channel": "MoTe2", "host": "Mg", "guest": "Sc", "share": 0.4, "nitrogen": 0}, "what": "one cell of amorphous Mg₀.₆Sc₀.₄O₁.₂", "formula": "Mg33Sc22O66", "method": "Quenched from the melt with the learned potential PET-MAD, which also gave the vibrations, and relaxed with its cell in r²SCAN (our DFT code). The gap with vibrations is from one snapshot, so its difference from the gap at rest is noisy. A gap is at Γ. It passes over one filled level for every 20 anions, and up to as many empty ones that are spread over fewer than ten atoms. The optical permittivity is from r²SCAN in VASP.", "check_against_measurements": {"summary": "This method failed its check, against 20 barriers for holes by photoemission on MoS₂ and WS₂ of one or more layers. A change of insulator was 1.31 eV off (root mean square), where 0.5 was allowed and predicting no change gives 1.28. The values were 1.0 eV off, and the worst, one each of TiO₂ and ZnO, 2.5 eV. Three changes of channel on silica were 0.95 eV off, against 0.57. Six conduction edges by internal photoemission were from 0.4 eV too low to 1.4 eV too high. These figures are from before hydrogen was tethered to the anions in the melt. The channel's gap, which the barrier for electrons subtracts, is unchecked, as are the density, the permittivity and the bonds.", "properties": {}}, "caveats": ["By our own rule, a cell is partly crystallised if its cations' strongest Bragg peak is over half a perfect crystal's. Glassy ones have 0.15 to 0.4 of it, and some lie between.", "The hybrid's gaps of these glasses can miss those of real films by about 2 eV either way. Silica's is 9.9 eV against a measured 8.9 (Afanas'ev and Stesmans, 2000)."], "quench_ps": 13.8, "partly_crystallised": false, "density_g_cm3": 3.27, "optical_permittivity_zz": 3.423, "gap_ev": {"r2scan": 4.108, "hse06": 5.105, "dielectric_dependent_pbe0": 6.233, "dielectric_dependent_pbe0_with_vibrations": 5.781}, "cations": {"Mg": {"anions_around": 4.879, "median_bond_angstrom": 2.043}, "Sc": {"anions_around": 5.727, "median_bond_angstrom": 2.102}}, "largest_force_left_ev_angstrom": 0.293, "structure_from_learned_potential": {"lattice_angstrom": [[11.407, 0.0, 0.0], [0.0, 11.407, 0.0], [0.0, 0.0, 11.407]], "sites_fractional": [["Sc", 0.165, 0.8633, 0.9864], ["Mg", 0.8008, 0.2615, 0.6173], ["Sc", 0.3273, 0.6066, 0.5542], ["Mg", 0.0163, 0.639, 0.9852], ["Sc", 0.4147, 0.3367, 0.4941], ["O", 0.9264, 0.6039, 0.3966], ["O", 0.4821, 0.8544, 0.2004], ["O", 0.0742, 0.5901, 0.8406], ["Sc", 0.5761, 0.6713, 0.5122], ["Mg", 0.0835, 0.2568, 0.2423], ["O", 0.553, 0.4076, 0.0687], ["Mg", 0.8927, 0.065, 0.3733], ["O", 0.2559, 0.5614, 0.7064], ["O", 0.9055, 0.1592, 0.7289], ["Sc", 0.5076, 0.7915, 0.0302], ["Mg", 0.224, 0.7644, 0.3614], ["O", 0.3187, 0.0169, 0.7471], ["Mg", 0.1624, 0.3675, 0.977], ["O", 0.7634, 0.3955, 0.2708], ["Mg", 0.2073, 0.4271, 0.3461], ["O", 0.1779, 0.7031, 0.0381], ["O", 0.1373, 0.2892, 0.6501], ["O", 0.9451, 0.6509, 0.6277], ["Sc", 0.3826, 0.8376, 0.7827], ["O", 0.231, 0.258, 0.855], ["O", 0.9497, 0.8086, 0.9857], ["Sc", 0.5798, 0.2356, 0.0243], ["O", 0.3677, 0.1156, 0.2317], ["Sc", 0.1053, 0.6778, 0.7032], ["O", 0.8895, 0.0769, 0.9848], ["O", 0.2119, 0.7984, 0.8062], ["Sc", 0.9091, 0.0136, 0.6156], ["Mg", 0.5023, 0.6905, 0.2649], ["O", 0.1114, 0.0366, 0.8783], ["O", 0.8581, 0.6894, 0.1787], ["O", 0.0635, 0.4998, 0.082], ["O", 0.9121, 0.3503, 0.521], ["O", 0.6488, 0.7759, 0.3695], ["Mg", 0.7662, 0.6493, 0.3333], ["Sc", 0.2986, 0.1047, 0.9088], ["O", 0.6197, 0.6464, 0.0281], ["Sc", 0.5784, 0.6907, 0.7819], ["Sc", 0.6401, 0.998, 0.7977], ["Mg", 0.1582, 0.9459, 0.7334], ["Mg", 0.2665, 0.3821, 0.7162], ["Sc", 0.8307, 0.7757, 0.6889], ["Mg", 0.2521, 0.6198, 0.8755], ["Mg", 0.936, 0.948, 0.8719], ["Sc", 0.0734, 0.2141, 0.7838], ["O", 0.7761, 0.0794, 0.5137], ["O", 0.993, 0.3044, 0.9117], ["Sc", 0.6425, 0.4253, 0.4108], ["O", 0.6807, 0.8722, 0.0637], ["Mg", 0.2798, 0.0997, 0.3807], ["O", 0.417, 0.1899, 0.0022], ["O", 0.5608, 0.0609, 0.6658], ["Mg", 0.7468, 0.5064, 0.8451], ["Mg", 0.6064, 0.1266, 0.5169], ["O", 0.6637, 0.7784, 0.6235], ["O", 0.4156, 0.1535, 0.4818], ["O", 0.8304, 0.5445, 0.9948], ["O", 0.0963, 0.9556, 0.1198], ["Mg", 0.7022, 0.9034, 0.4865], ["Mg", 0.4668, 0.4511, 0.2157], ["O", 0.42, 0.3082, 0.673], ["Mg", 0.0672, 0.2439, 0.5075], ["Mg", 0.4073, 0.1341, 0.6535], ["O", 0.6694, 0.127, 0.9158], ["O", 0.7228, 0.5639, 0.4909], ["O", 0.0197, 0.0761, 0.5013], ["O", 0.6433, 0.142, 0.1642], ["Sc", 0.6987, 0.4922, 0.1206], ["O", 0.6096, 0.5551, 0.2725], ["Sc", 0.2549, 0.5606, 0.1237], ["O", 0.2824, 0.4478, 0.4935], ["Mg", 0.0491, 0.1012, 0.0385], ["Mg", 0.4503, 0.8886, 0.3802], ["O", 0.3038, 0.4017, 0.2036], ["Sc", 0.8248, 0.2249, 0.8828], ["Sc", 0.9563, 0.8575, 0.1785], ["O", 0.6432, 0.2982, 0.5415], ["O", 0.757, 0.6846, 0.8232], ["Mg", 0.9286, 0.411, 0.0259], ["O", 0.8663, 0.8586, 0.5175], ["Mg", 0.3337, 0.9593, 0.1772], ["Mg", 0.6556, 0.9067, 0.2437], ["O", 0.511, 0.3275, 0.3341], ["Mg", 0.7461, 0.0306, 0.0631], ["O", 0.0488, 0.7862, 0.3084], ["Mg", 0.8829, 0.5195, 0.5417], ["O", 0.4446, 0.7259, 0.6576], ["O", 0.4183, 0.694, 0.8964], ["O", 0.1703, 0.7192, 0.5278], ["O", 0.2875, 0.9254, 0.3466], ["Mg", 0.9033, 0.3595, 0.3553], ["O", 0.3266, 0.9349, 0.0005], ["O", 0.5451, 0.8641, 0.8578], ["Mg", 0.3176, 0.2446, 0.1391], ["O", 0.4184, 0.6155, 0.1371], ["O", 0.1828, 0.2411, 0.3782], ["O", 0.5843, 0.004, 0.3853], ["O", 0.1951, 0.6038, 0.2895], ["Sc", 0.0239, 0.5885, 0.2505], ["O", 0.5046, 0.5027, 0.5322], ["O", 0.9228, 0.2038, 0.2763], ["O", 0.2971, 0.4808, 0.9644], ["Mg", 0.7801, 0.2419, 0.1935], ["O", 0.5743, 0.5173, 0.8093], ["O", 0.7983, 0.9378, 0.7654], ["Mg", 0.471, 0.5334, 0.9676], ["O", 0.044, 0.4179, 0.296], ["Sc", 0.9964, 0.7488, 0.4728], ["O", 0.0058, 0.8765, 0.7106], ["Mg", 0.5182, 0.15, 0.2964], ["O", 0.749, 0.3494, 0.7667], ["Sc", 0.7774, 0.7265, 0.0087], ["Mg", 0.577, 0.3899, 0.6868], ["O", 0.4173, 0.7159, 0.4163], ["O", 0.8292, 0.9634, 0.2408], ["O", 0.1531, 0.2253, 0.0901], ["O", 0.7775, 0.3189, 0.0389]]}, "structure_after_r2scan": {"lattice_angstrom": [[11.595, -0.113, -0.11], [-0.113, 10.806, -0.136], [-0.11, -0.136, 11.541]], "sites_fractional": [["Sc", 0.1407, 0.8661, 0.0004], ["Mg", 0.7841, 0.2544, 0.6125], ["Sc", 0.344, 0.6428, 0.5877], ["Mg", 0.0265, 0.6123, 0.9921], ["Sc", 0.4397, 0.3348, 0.5052], ["O", 0.9372, 0.6238, 0.4138], ["O", 0.4983, 0.865, 0.1714], ["O", 0.0955, 0.5299, 0.8585], ["Sc", 0.5999, 0.6729, 0.5151], ["Mg", 0.1196, 0.3088, 0.2079], ["O", 0.5341, 0.3757, 0.0982], ["Mg", 0.8361, 0.1288, 0.3937], ["O", 0.2705, 0.5616, 0.7243], ["O", 0.907, 0.171, 0.7156], ["Sc", 0.548, 0.7739, 0.0344], ["Mg", 0.2243, 0.7868, 0.3844], ["O", 0.3023, 0.0175, 0.76], ["Mg", 0.1563, 0.382, 0.9532], ["O", 0.7383, 0.2341, 0.2935], ["Mg", 0.2143, 0.4395, 0.3764], ["O", 0.1785, 0.695, 0.0481], ["O", 0.0883, 0.3787, 0.609], ["O", 0.9477, 0.6345, 0.6494], ["Sc", 0.3734, 0.8597, 0.8405], ["O", 0.1964, 0.2717, 0.8059], ["O", 0.9589, 0.7793, 0.9436], ["Sc", 0.5693, 0.222, 0.9848], ["O", 0.3953, 0.1479, 0.2117], ["Sc", 0.1129, 0.6405, 0.7217], ["O", 0.8563, 0.0738, 0.9837], ["O", 0.2011, 0.7813, 0.8275], ["Sc", 0.9051, 0.0139, 0.6083], ["Mg", 0.4898, 0.7384, 0.2879], ["O", 0.0914, 0.0169, 0.8908], ["O", 0.9005, 0.7128, 0.1865], ["O", 0.0714, 0.4792, 0.1077], ["O", 0.8605, 0.3325, 0.4735], ["O", 0.6543, 0.7571, 0.3552], ["Mg", 0.7875, 0.6475, 0.3333], ["Sc", 0.2547, 0.1235, 0.9085], ["O", 0.64, 0.6216, 0.0579], ["Sc", 0.553, 0.6607, 0.7764], ["Sc", 0.6256, 0.9523, 0.7323], ["Mg", 0.1521, 0.9315, 0.7464], ["Mg", 0.2632, 0.3879, 0.6803], ["Sc", 0.8237, 0.7606, 0.7035], ["Mg", 0.2645, 0.615, 0.8973], ["Mg", 0.9321, 0.9465, 0.8795], ["Sc", 0.0369, 0.2972, 0.7496], ["O", 0.7495, 0.0785, 0.5376], ["O", 0.9786, 0.2962, 0.9139], ["Sc", 0.6909, 0.3834, 0.4076], ["O", 0.7111, 0.8574, 0.0661], ["Mg", 0.2956, 0.1241, 0.3492], ["O", 0.4056, 0.1986, 0.9578], ["O", 0.5161, 0.0053, 0.6132], ["Mg", 0.7492, 0.4976, 0.8591], ["Mg", 0.5881, 0.1212, 0.5078], ["O", 0.6521, 0.7776, 0.6497], ["O", 0.4036, 0.151, 0.4829], ["O", 0.8495, 0.5303, 0.0036], ["O", 0.0553, 0.9657, 0.1218], ["Mg", 0.7234, 0.9141, 0.4306], ["Mg", 0.4528, 0.4442, 0.2356], ["O", 0.4175, 0.3023, 0.6766], ["Mg", 0.0519, 0.2709, 0.4686], ["Mg", 0.3939, 0.122, 0.6586], ["O", 0.6502, 0.1258, 0.8494], ["O", 0.7252, 0.5516, 0.4823], ["O", 0.9799, 0.1045, 0.4834], ["O", 0.6303, 0.0994, 0.1053], ["Sc", 0.6982, 0.4614, 0.1048], ["O", 0.7723, 0.4789, 0.2591], ["Sc", 0.2602, 0.5678, 0.145], ["O", 0.3197, 0.4625, 0.5067], ["Mg", 0.0249, 0.1263, 0.0374], ["Mg", 0.4426, 0.9407, 0.4506], ["O", 0.2894, 0.3987, 0.2218], ["Sc", 0.8137, 0.2155, 0.8642], ["Sc", 0.9567, 0.8889, 0.2363], ["O", 0.6211, 0.2974, 0.5532], ["O", 0.7382, 0.675, 0.8344], ["Mg", 0.9305, 0.382, 0.0494], ["O", 0.8449, 0.8435, 0.5282], ["Mg", 0.3672, 0.9742, 0.1659], ["Mg", 0.6529, 0.9427, 0.2121], ["O", 0.5283, 0.3538, 0.3508], ["Mg", 0.6947, 0.9947, 0.9652], ["O", 0.0595, 0.8197, 0.3547], ["Mg", 0.8966, 0.508, 0.5323], ["O", 0.4231, 0.7653, 0.704], ["O", 0.4313, 0.6845, 0.9222], ["O", 0.1815, 0.7233, 0.5554], ["O", 0.3117, 0.9358, 0.3356], ["Mg", 0.8917, 0.3532, 0.2959], ["O", 0.301, 0.9495, 0.0013], ["O", 0.5565, 0.8871, 0.8805], ["Mg", 0.339, 0.2719, 0.1022], ["O", 0.4322, 0.6094, 0.1802], ["O", 0.1796, 0.2448, 0.3647], ["O", 0.5833, 0.0165, 0.3649], ["O", 0.2011, 0.6202, 0.3065], ["Sc", 0.0318, 0.6021, 0.273], ["O", 0.5232, 0.5529, 0.6257], ["O", 0.9498, 0.2477, 0.1659], ["O", 0.306, 0.4693, 0.9934], ["Mg", 0.7935, 0.166, 0.1348], ["O", 0.5745, 0.4812, 0.8558], ["O", 0.7992, 0.9342, 0.7713], ["Mg", 0.473, 0.5134, 0.99], ["O", 0.0424, 0.4233, 0.3356], ["Sc", 0.0049, 0.7666, 0.5125], ["O", 0.0114, 0.8813, 0.6747], ["Mg", 0.559, 0.1754, 0.2584], ["O", 0.7585, 0.3578, 0.7523], ["Sc", 0.8076, 0.7151, 0.0183], ["Mg", 0.5746, 0.3867, 0.7081], ["O", 0.4369, 0.7421, 0.4514], ["O", 0.8132, 0.9796, 0.2887], ["O", 0.1767, 0.225, 0.0519], ["O", 0.7503, 0.3065, 0.0148]]}, "run_times": ["r²SCAN and HSE06 on the channel in our DFT code, 2 runs (3 to 12 atoms): 17 to 235 s each on 16 vCPUs (AMD EPYC, Intel Xeon).", "melt, quench and vibrations of the glass with PET-MAD, 6 runs (121 atoms): 1,260 to 1,463 s each on 4 vCPUs (Intel Xeon).", "r²SCAN relaxation of the glass in our DFT code, 6 runs (121 atoms): 121 to 938 s each on 16 vCPUs (AMD EPYC).", "levels of the glass in our DFT code, once with HSE06 and twice with dielectric-dependent PBE0, 6 runs (121 atoms): 305 to 726 s each on 16 vCPUs (AMD EPYC, Intel Xeon).", "melt and quench of the film with PET-MAD, 16 runs (177 atoms): 2,925 to 3,679 s each on 4 vCPUs (AMD EPYC).", "relaxation of the sheet on the film with PET-MAD and D3, 16 runs (213 atoms): 441 to 1,087 s each on 4 vCPUs (AMD EPYC, Intel Xeon).", "r²SCAN+rVV10 relaxation of the stack in our DFT code, 16 runs (213 atoms): 95 to 365 s each on 16 vCPUs (AMD EPYC, Intel Xeon)."]}